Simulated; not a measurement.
{"material": "amorphous SiO₂/largely crystalline HfO₂ with an oxide layer of 75% Zr and 25% Ga", "family": "dipole layers between amorphous silica and largely crystalline hafnia", "design": {"dopant": "Ga", "codopant": "Zr", "share": 75}, "added_cations_1e14_per_cm2": {"Ga": 1.81, "Zr": 5.44}, "method": "Learned potentials made this structure. NEP89 quenched the two films, and PET-MAD relaxed them, and then, with every mass set to 25 u, melted the middle of the stack at 5000 K, held it at 3200 K for 4.5 ps, cooled it to 1400 K in 9 ps and then to 100 K, and relaxed it. r²SCAN at 500 eV (PAW, Γ point, dipole correction) then relaxed it for up to 12 steps, towards 0.12 eV/Å. Atoms tagged 0 stayed where the potentials put them, and those tagged 2 moved as one body. The undoped stacks' and crystalline oxides' values were calculated beforehand in the DFT code, with the same PAW files. A threshold shift is the vacuum step of a blank, which is the same stack with a layer of HfO₂, less this stack's.", "check_against_measurements": "This method missed its check: for six elements, differences between mean shifts were 0.32 V off, where 0.25 was allowed and predicting no change gives 0.44. That supports a large change's direction, and not its size. The other quantities are unchecked. No measured shift was compared for Ga. No measured shift was compared for Zr.", "limits": "There is no silicon channel, gate metal or fixed charge, and the layer was put at the interface by hand. The potentials have no explicit long-range electrostatics. PET-MAD's energies favour large dipoles more than r²SCAN's do, so it probably exaggerates differences between layers. The slab's free faces can set its gap. The melt's height is fixed by an assumed volume for each oxide, which the added thickness mostly repeats.", "note": "This is one small glass. Its step scatters from glass to glass by 0.6 to 1.2 V, depending on the layer, so only the mean of many is a prediction. A state's shares are as the DFT code divides it among the atoms, and another division would give other shares.", "zero_of_the_shifts": "The blank only adds HfO₂ to HfO₂, which should shift nothing, yet its vacuum step lies 0.26 ± 0.05 V from that of the stack with no layer, for an unknown cause. So the zero of these shifts is unsure by about that much, and those from the blank were mostly more negative than the measured ones. This layer's mean shift is negative from the blank and positive from the stack with no layer, so the calculation doesn't show which way it moves a threshold.", "threshold_shift_of_all_cells_V": {"mean": -0.152, "standard_error": 0.068, "cells": 128, "mean_from_the_stack_with_no_layer": 0.113}, "r2SCAN": {"vacuum_step_hafnia_less_silica_eV": -1.321, "slab_gap_eV": 4.166, "highest_filled_state_shares": {"Si": 0.01, "O": 0.95, "Hf": 0.02, "Zr": 0.01, "Ga": 0.02}, "lowest_empty_state_shares": {"Si": 0.0, "O": 0.36, "Hf": 0.29, "Zr": 0.34, "Ga": 0.0}, "threshold_shift_V": -0.306, "largest_force_left_eV_per_angstrom": 0.125, "dopants": {"Ga": {"effective_coordination_number": 3.9, "oxygen_bond_angstrom": 1.846, "share_of_its_oxygens_on_Si": 0.5, "share_of_its_oxygens_on_Hf": 0.38}, "Zr": {"effective_coordination_number": 5.28, "oxygen_bond_angstrom": 2.078, "share_of_its_oxygens_on_Si": 0.36, "share_of_its_oxygens_on_Hf": 0.71}}, "Si_O_Si_bridges": 40, "oxygens_on_one_Si": 16, "O_O_bonds": 0}, "structure_from_the_learned_potentials": {"cell_angstrom": [10.5, 10.5, 29.0], "elements": "Si Si O O Si O O Si O Si Si Si O O O O Si Si O O O O Si O O O O O Si O Si O O O O O Si O Si O Si O O O O O O O O O Si O Si Si Si Si O Si O O O O O Si Si O O O O O O Si O O O O O O Hf O O O O O Hf O O Hf O Hf O O Hf O O O Hf Hf O Hf Hf O O Hf O O O O Hf Hf O Hf Hf Hf O O O O Hf O O O O O O O Hf O Hf Hf O O Hf O O O O Hf Hf Hf O Hf O O Zr O O O Ga O Zr O Zr O O O Zr O Zr O O O O O O Zr Ga", "tags": "10011110111001011101001010100101101010011100011111101000111000010011101011221221211222222111112112122221121222212121111222111111212221212121112211111111111111111111111", "positions_angstrom": [[8.147, 4.992, 14.548], [10.06, 7.42, 6.283], [2.42, 7.739, 7.421], [3.616, 7.883, 9.669], [9.244, 10.264, 16.335], [0.615, 3.45, 9.429], [6.99, 6.216, 10.172], [6.4, 3.985, 6.829], [6.074, 0.004, 10.943], [3.46, 2.57, 11.033], [8.013, 2.452, 11.246], [7.18, 6.887, 5.976], [9.618, 8.591, 7.335], [4.634, 1.913, 11.917], [2.889, 2.609, 8.345], [0.798, 9.942, 10.275], [2.073, 4.926, 12.319], [7.581, 4.82, 9.578], [6.654, 5.325, 5.887], [3.197, 5.865, 11.588], [2.307, 5.9, 5.626], [6.117, 7.909, 5.246], [5.632, 3.253, 15.463], [0.992, 3.598, 6.819], [4.11, 3.74, 10.023], [8.722, 7.001, 5.417], [7.975, 6.352, 15.416], [6.251, 1.048, 8.393], [8.091, 9.01, 7.699], [1.779, 5.26, 13.871], [3.432, 8.661, 8.271], [2.579, 1.318, 10.407], [0.441, 10.204, 16.367], [0.709, 1.144, 8.267], [7.108, 3.615, 10.562], [4.889, 4.062, 7.399], [10.281, 4.124, 10.618], [2.571, 5.163, 8.1], [4.986, 8.916, 5.871], [1.564, 7.747, 11.335], [1.743, 0.37, 9.344], [0.972, 9.667, 12.998], [0.806, 8.001, 5.379], [0.138, 6.085, 7.044], [6.625, 2.439, 6.248], [5.528, 10.495, 13.626], [8.211, 1.293, 10.131], [0.654, 5.094, 11.535], [9.567, 8.281, 11.557], [9.164, 5.119, 9.952], [3.117, 7.422, 11.137], [2.778, 10.134, 8.264], [0.549, 8.974, 11.58], [1.266, 2.675, 8.154], [3.678, 4.028, 8.465], [6.469, 0.862, 6.768], [4.056, 8.269, 12.119], [5.825, 0.901, 12.318], [7.198, 1.809, 12.495], [7.447, 4.266, 8.028], [7.717, 10.283, 6.712], [4.834, 8.659, 7.477], [3.55, 8.438, 5.184], [7.016, 0.318, 9.66], [1.484, 5.181, 6.874], [7.299, 7.582, 7.462], [2.52, 3.389, 12.067], [7.729, 9.433, 9.206], [9.496, 3.027, 11.54], [5.354, 0.035, 5.843], [5.316, 4.338, 16.698], [2.321, 7.546, 5.806], [3.039, 0.923, 16.362], [1.025, 2.29, 14.55], [3.667, 4.449, 23.765], [6.112, 7.944, 23.812], [10.27, 4.25, 19.537], [6.432, 6.192, 22.0], [7.549, 0.944, 22.28], [5.24, 8.107, 19.857], [3.711, 6.188, 21.804], [0.568, 9.648, 18.81], [2.65, 7.869, 20.169], [8.966, 9.691, 21.803], [7.549, 4.443, 22.286], [8.92, 7.944, 23.761], [3.666, 0.944, 23.755], [2.3, 7.941, 22.282], [6.107, 0.939, 23.805], [2.535, 2.733, 15.649], [2.534, 0.938, 20.041], [8.513, 9.594, 17.704], [9.277, 9.794, 19.692], [5.824, 1.736, 16.004], [8.913, 0.946, 23.757], [2.837, 6.108, 18.361], [1.488, 7.872, 18.48], [10.214, 6.191, 23.389], [10.284, 1.341, 19.158], [2.3, 4.443, 22.286], [4.965, 9.689, 23.384], [6.431, 2.694, 21.998], [1.186, 9.692, 22.002], [6.658, 4.717, 18.288], [0.278, 7.547, 14.558], [6.111, 4.439, 23.816], [2.916, 2.769, 18.129], [8.959, 2.697, 21.804], [4.963, 6.19, 23.392], [2.297, 0.944, 22.284], [3.71, 2.7, 21.806], [9.298, 6.057, 19.589], [7.552, 7.941, 22.286], [4.006, 2.705, 19.785], [1.181, 6.191, 21.995], [2.841, 9.539, 18.136], [5.111, 4.48, 19.596], [7.827, 8.262, 19.97], [8.837, 2.634, 19.613], [8.918, 4.449, 23.762], [3.713, 9.689, 21.8], [1.18, 2.692, 21.995], [7.763, 4.544, 20.172], [5.102, 1.112, 19.781], [2.522, 4.358, 20.199], [5.425, 9.826, 17.906], [1.551, 0.809, 18.144], [7.961, 0.87, 20.18], [10.212, 9.691, 23.391], [4.161, 6.375, 19.803], [0.862, 7.939, 23.812], [0.856, 0.944, 23.813], [4.962, 2.692, 23.391], [0.75, 2.723, 17.125], [0.86, 4.44, 23.812], [7.86, 6.344, 18.201], [3.669, 7.942, 23.754], [4.126, 9.882, 19.654], [10.211, 2.692, 23.389], [3.897, 6.071, 16.419], [7.769, 3.154, 18.01], [4.891, 10.496, 16.042], [6.436, 9.69, 21.992], [8.959, 6.194, 21.803], [5.008, 8.35, 13.78], [4.566, 6.634, 14.713], [0.292, 6.082, 17.744], [6.18, 8.752, 15.729], [7.703, 8.065, 14.867], [4.218, 3.242, 14.672], [0.71, 5.93, 15.459], [7.008, 7.874, 13.1], [1.488, 4.356, 18.41], [2.319, 4.71, 16.348], [9.562, 4.352, 15.187], [8.37, 5.425, 12.991], [1.45, 9.136, 14.865], [5.31, 6.619, 17.86], [8.131, 6.924, 11.707], [8.905, 9.36, 15.06], [10.396, 7.661, 19.829], [8.882, 1.31, 16.103], [3.517, 9.309, 14.879], [6.96, 3.89, 14.739], [2.14, 7.42, 16.294], [6.657, 8.23, 18.263], [10.068, 2.566, 15.624]]}, "structure_after_r2SCAN": {"cell_angstrom": [10.5, 10.5, 29.0], "elements": "Si Si O O Si O O Si O Si Si Si O O O O Si Si O O O O Si O O O O O Si O Si O O O O O Si O Si O Si O O O O O O O O O Si O Si Si Si Si O Si O O O O O Si Si O O O O O O Si O O O O O O Hf O O O O O Hf O O Hf O Hf O O Hf O O O Hf Hf O Hf Hf O O Hf O O O O Hf Hf O Hf Hf Hf O O O O Hf O O O O O O O Hf O Hf Hf O O Hf O O O O Hf Hf Hf O Hf O O Zr O O O Ga O Zr O Zr O O O Zr O Zr O O O O O O Zr Ga", "tags": "10011110111001011101001010100101101010011100011111101000111000010011101011221221211222222111112112122221121222212121111222111111212221212121112211111111111111111111111", "positions_angstrom": [[8.271, 5.273, 14.333], [10.06, 7.42, 6.283], [2.42, 7.739, 7.421], [3.647, 7.881, 9.653], [9.451, 10.575, 16.052], [0.644, 3.468, 9.42], [6.978, 6.285, 10.041], [6.4, 3.985, 6.829], [6.158, 0.069, 10.972], [3.486, 2.58, 10.992], [8.072, 2.541, 11.194], [7.18, 6.887, 5.976], [9.618, 8.591, 7.335], [4.686, 1.973, 11.859], [2.889, 2.609, 8.345], [0.789, 9.932, 10.139], [2.131, 4.965, 12.232], [7.605, 4.881, 9.538], [6.654, 5.325, 5.887], [3.249, 5.957, 11.586], [2.307, 5.9, 5.626], [6.117, 7.909, 5.246], [5.786, 3.573, 15.235], [0.992, 3.598, 6.819], [4.124, 3.766, 10.006], [8.722, 7.001, 5.417], [7.974, 6.602, 15.202], [6.251, 1.048, 8.393], [8.091, 9.01, 7.699], [1.886, 5.161, 13.82], [3.432, 8.661, 8.271], [2.599, 1.318, 10.401], [0.629, 10.492, 16.093], [0.709, 1.144, 8.267], [7.145, 3.698, 10.547], [4.889, 4.062, 7.399], [10.305, 4.21, 10.563], [2.571, 5.163, 8.1], [4.986, 8.916, 5.871], [1.525, 7.764, 11.261], [1.763, 0.388, 9.315], [1.005, 9.853, 12.782], [0.806, 8.001, 5.379], [0.138, 6.085, 7.044], [6.625, 2.439, 6.248], [5.628, 10.742, 13.645], [8.247, 1.368, 10.081], [0.732, 5.158, 11.443], [9.548, 8.422, 11.439], [9.199, 5.173, 9.848], [3.095, 7.503, 11.121], [2.778, 10.134, 8.264], [0.549, 9.034, 11.466], [1.266, 2.675, 8.154], [3.678, 4.028, 8.465], [6.469, 0.862, 6.768], [3.934, 8.478, 12.074], [5.92, 1.048, 12.29], [7.285, 1.924, 12.461], [7.447, 4.266, 8.028], [7.717, 10.283, 6.712], [4.834, 8.659, 7.477], [3.55, 8.438, 5.184], [7.059, 0.364, 9.654], [1.484, 5.181, 6.874], [7.299, 7.582, 7.462], [2.578, 3.42, 12.036], [7.738, 9.448, 9.211], [9.537, 3.13, 11.507], [5.354, 0.035, 5.843], [5.565, 4.719, 16.45], [2.321, 7.546, 5.806], [3.155, 1.54, 15.961], [0.999, 2.473, 14.168], [4.069, 4.984, 23.451], [6.515, 8.478, 23.498], [10.635, 4.746, 19.329], [6.834, 6.726, 21.686], [7.951, 1.478, 21.966], [5.59, 8.572, 19.589], [4.114, 6.723, 21.49], [1.006, 10.212, 18.601], [3.034, 8.451, 19.806], [9.368, 10.226, 21.489], [7.952, 4.977, 21.972], [9.322, 8.479, 23.447], [4.068, 1.479, 23.441], [2.703, 8.475, 21.968], [6.51, 1.474, 23.491], [2.546, 3.249, 15.036], [2.926, 1.396, 19.754], [8.813, 9.976, 17.476], [9.65, 10.284, 19.387], [5.907, 2.079, 15.836], [9.316, 1.48, 23.443], [3.102, 6.613, 18.068], [1.832, 8.425, 18.139], [10.616, 6.726, 23.075], [10.641, 1.912, 18.755], [2.703, 4.978, 21.972], [5.368, 10.224, 23.07], [6.833, 3.228, 21.684], [1.588, 10.227, 21.688], [7.02, 5.216, 17.958], [0.467, 7.691, 14.245], [6.514, 4.973, 23.502], [3.112, 3.19, 17.989], [9.362, 3.232, 21.49], [5.365, 6.725, 23.078], [2.7, 1.478, 21.97], [4.113, 3.234, 21.492], [9.633, 6.57, 19.265], [7.955, 8.476, 21.972], [4.384, 3.188, 19.5], [1.584, 6.726, 21.681], [3.282, 10.122, 17.666], [5.48, 4.945, 19.276], [8.22, 8.725, 19.725], [9.202, 3.15, 19.282], [9.32, 4.984, 23.448], [4.116, 10.224, 21.486], [1.583, 3.227, 21.681], [8.111, 5.057, 19.835], [5.481, 1.612, 19.516], [2.944, 4.946, 19.905], [5.798, 10.325, 17.696], [1.906, 1.374, 17.788], [8.363, 1.385, 19.869], [10.615, 10.226, 23.077], [4.482, 6.833, 19.486], [1.265, 8.474, 23.498], [1.259, 1.478, 23.499], [5.365, 3.227, 23.077], [1.019, 3.234, 16.686], [1.263, 4.974, 23.498], [8.184, 6.863, 17.899], [4.072, 8.477, 23.44], [4.478, 10.384, 19.359], [10.614, 3.227, 23.075], [4.205, 6.377, 16.22], [8.187, 3.698, 17.646], [4.897, 10.873, 15.916], [6.839, 10.225, 21.678], [9.362, 6.728, 21.489], [5.044, 8.656, 13.638], [4.625, 6.909, 14.448], [0.503, 6.448, 17.466], [6.277, 8.981, 15.614], [7.767, 8.345, 14.695], [4.431, 3.656, 14.375], [0.868, 6.224, 15.349], [7.013, 8.165, 12.944], [1.811, 4.81, 18.174], [2.617, 5.109, 16.148], [9.704, 4.712, 14.962], [8.442, 5.698, 12.772], [1.558, 9.38, 14.627], [5.616, 7.026, 17.616], [8.049, 7.165, 11.532], [9.062, 9.565, 14.866], [10.762, 8.166, 19.442], [9.043, 1.601, 15.821], [3.591, 9.657, 14.725], [7.15, 4.113, 14.504], [2.25, 7.835, 16.056], [6.956, 8.696, 18.014], [10.178, 2.902, 15.349]]}, "run_times": ["melt and quench of 2 cells with the learned potential PET-MAD, 64 runs (167 atoms): 3,161 to 8,061 s each on 4 vCPUs (AMD EPYC).", "r²SCAN relaxation, 128 runs (167 atoms): 102 to 1,540 s each on 16 vCPUs (AMD EPYC, Intel Xeon).", "HSE06 single point, 4 runs (167 atoms): 429 to 644 s each on 16 vCPUs (AMD EPYC)."]}